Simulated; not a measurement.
{"formula": "Ba3SrNb2O9", "space_group": "P-3m1", "property": "surface energy and band edges", "of": {"face": "(0 1 -1 2)", "termination": "half a plane of O, with Nb at 0.52 Å beneath it as cut"}, "method": {"name": "r²SCAN on a slab", "program": "dft"}, "notes": ["The cut leaves half of one plane on each side, and a face that ends in a whole plane can have very different values.", "The cut breaks 15.7 Ba–O (2.85 to 2.98 Å), 5.2 Nb–O (2.15 Å) and 2.6 Sr–O (2.39 Å) bonds per nm², besides 7.8 Ba–O (3.49 Å) contacts, for the two new faces together.", "The slab is bare and stoichiometric. A learned potential (PET-OMat) chose its cut and starting positions, from which r²SCAN relaxed it, with its middle held.", "The remaining notes are on the crystal's structure and ground state.", "A real form can lie above another if it is made at high pressure or temperature. DFT can also misrank two forms, as r²SCAN puts rutile above anatase, and hcp Co above bcc.", "In a wide-gap oxide of Ti, V, Nb, Ta, Mo or W, the gap in r²SCAN is typically 0 to 15% below the measured edge of absorption, by our tests."], "caution": "Some of these results are doubtful; see the notes after them.", "values": {"surface_energy_J_per_m2": null, "ionisation_energy_eV": null, "electron_affinity_eV": null}, "structure": {"cell": {"a": 5.958, "c": 7.643}, "sites": [["Ba", "1a", 0, 0, 0], ["Ba", "2d", "1/3", "2/3", 0.2972], ["Sr", "1b", 0, 0, 0.5], ["Nb", "2d", "1/3", "2/3", 0.8322], ["O", "3e", 0.5, 0, 0], ["O", "6i", 0.1771, 0.8229, 0.7023]], "relaxed_in": "r²SCAN", "starting_structure": "a calculated one from the Materials Project", "slab": {"atoms": 90, "thickness_A": 18.4, "surface_cell": {"a": 5.96, "b": 12.84, "gamma": 90.0}}}, "ground_state": {"method": "r²SCAN", "program": "dft", "energy_above_hull_meV_per_atom": 8, "magnetic_order": "none"}, "notes_on_the_results": {"notes": ["More than 3.5 Å below the face, neighbouring atoms move 0.5 Å against each other as the slab relaxes, so it may no longer be a piece of this crystal. So its figures are unreliable, and none is given as a value.", "The remaining notes are on the crystal's structure and ground state.", "The crystal lies 8 meV per atom above another structure of this formula, a measured one (COD 2020161) in space group P6_3/m."], "on_the_method": {"known_error": "None applies, since it gives no value."}}, "run_times": {"this_property": ["The learned potential PET-OMat, first guess at the structure, which DFT may not use (15 atoms): 10 s on 4 vCPUs (Intel Xeon).", "The learned potential PET-OMat, screening and relaxations of candidate slabs, 3 runs (at most 128 atoms): from 2.9 min (1 face) to 18 min (12 faces) on 16 vCPUs (AMD EPYC), summing to 28 min.", "r²SCAN relaxation in a fixed cell, 9 runs (cell with vacuum): from 18 s (45 atoms, 9 k-points, 7 steps) to 99 s (150 atoms, 3 k-points, 9 steps) on 16 vCPUs (AMD EPYC), summing to 8.9 min.", "r²SCAN single point, 14 runs (cell with vacuum): from 20 s (45 atoms, 9 k-points) to 2.7 min (150 atoms, 6 k-points) on 16 vCPUs (AMD EPYC), summing to 13 min.", "r²SCAN single point, 5 runs: from 12 s (15 atoms, 64 k-points) to 49 s (30 atoms, 48 k-points) on 4 vCPUs (AMD EPYC), summing to 2.2 min.", "r²SCAN single point with band energies, 4 runs (cell with vacuum): from 84 s (90 atoms, 8 k-points, bands at 18 k-points) to 4.2 min (150 atoms, 8 k-points, bands at 13 k-points) on 16 vCPUs (AMD EPYC), summing to 9.6 min.", "r²SCAN single point with band energies (15 atoms, 36 k-points, bands at 1 k-point): 7 s on 4 vCPUs (AMD EPYC).", "HSE06 single point with band energies (15 atoms, 36 k-points, bands at 1 k-point): 15 s on 16 vCPUs (AMD EPYC).", "HSE06 single point, 3 runs (cell with vacuum): from 97 s (45 atoms, 9 k-points) to 3.3 min (90 atoms, 3 k-points) on 16 vCPUs (AMD EPYC), summing to 7.2 min.", "Together these used 18 vCPU-hours.", "These runs were for 5 cuts of its faces together."]}}